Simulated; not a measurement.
{"material": "amorphous Sb₄₀Ga₂₄Te₂₆Se₁₀", "family": "selector and phase-change alloys", "design": {"base": "Sb", "second": "Se", "second_percent": 10, "third": "Te", "third_percent": 26, "fourth": "Ga", "fourth_percent": 24}, "nominal_atomic_percent": {"Ga": 24.0, "Sb": 40.0, "Se": 10.0, "Te": 26.0}, "method": "One cell of this glass, which learned potentials quenched from the melt and DFT then relaxed. One cell's values scatter about the glass's. The melts were cooled under a load, which was chosen to bring six trial glasses near their measured densities. So fast a quench leaves more disorder than a real glass has, and the composition may really crystallise or unmix. VASP then calculated the cells in r²SCAN+rVV10 at one k-point, without spin. A cell counts as relaxed if no force is over 0.15 eV/Å. A learned potential proposes how the ions follow a strain or a field, and directions in which it slides are pinned. That can leave one cell's modulus a fifth too high. The moduli are Voigt's averages, an upper bound. Neighbours are counted within 0.4 Å of the sum of their covalent radii but not across four-membered rings, and their means are over the atoms. The mean bond length averages each kind of bond's median. The formation energy is from the elements' crystals and molecules, whose runs had their own cutoff and k-meshes, with no correction. The electrons' responses are plain r²SCAN's. The spectrum is of independent electrons on a finer mesh, with the empty bands raised by HSE06's shift. Tauc's line is fitted where α is 100,000 to 400,000 per cm. The index is at 1550 nm, from that spectrum alone. The index leaves out the defects' absorption, below the Tauc gap or under 0.25 eV in r²SCAN. A nearly gapless cell's index can be a fifth from the others'.", "check_against_measurements": {"summary": "Against measurements on chalcogenide films and glasses, this method's mean error, and its root-mean-square error in a change, were: density 3% low and 4% (32 cases, and 1 with no value); Young's modulus 14% low and 20% (32 cases); index 7% high and 11% (18 cases); dielectric constant κ 4% high and 24% (8 cases, and 2 with no value); Tauc gap 22% low and 29% (27 cases). Over amorphous materials of all sorts, they were 1% high and 2% for 50 bond lengths, and 1% high and 13% for 53 coordination numbers. Between like materials the Tauc gap did no better than predicting no change. There were too few cases to judge dielectric constant κ. No formation energy or thermal conductivity was compared.", "properties": {"density": {"bar": "met", "least_change_taken_as_resolved": "10%"}, "Young's modulus": {"bar": "missed, with an error in a change of 20%, against a bar of 13% and 44% for predicting no change", "least_change_taken_as_resolved": "22%"}, "refractive index": {"bar": "missed, with an error in a change of 11%, against a bar of 3.5% and 22% for predicting no change", "least_change_taken_as_resolved": "13%"}, "mean bond length": {"bar": "missed, with an error in a change of 2.7% among films, against a bar of 2% and 22% for predicting no change", "least_change_taken_as_resolved": "4%"}, "mean coordination number": {"bar": "missed, with an error in a change of 13% (15% among films), against a bar of 10% and 69% for predicting no change", "least_change_taken_as_resolved": "17%"}}, "failed": {"Tauc gap, between like materials": "an error in a change of 29%, against a bar of 9% and 24% for predicting no change"}}, "doubts": ["Its gap in r²SCAN is under 0.25 eV on the spectrum's finer mesh, and defect levels often inflate such a cell's ε∞, which here is 17.2."], "atoms_in_the_cell": {"Ga": 24, "Sb": 40, "Se": 10, "Te": 26}, "density_g_per_cm3": 5.619, "youngs_modulus_gpa": 32.819, "mean_coordination": 3.22, "mean_bond_length_angstrom": 2.736, "formation_energy_ev_per_atom": -0.142, "static_dielectric_constant": 26.993, "refractive_index": 4.535, "tauc_gap_ev": 0.675, "bulk_modulus_gpa": 23.25, "shear_modulus_gpa": 12.975, "electronic_dielectric_constant": 17.183, "hse06_gap_between_levels_at_gamma_ev": 0.672, "failures": [], "structure_from_the_learned_potential": {"cubic_cell_side_angstrom": 14.493, "positions_angstrom": {"Ga": [[11.931, 5.02, 2.748], [4.299, 9.153, 1.193], [9.967, 8.119, 1.16], [0.126, 12.025, 2.458], [12.46, 1.383, 8.701], [2.269, 11.349, 7.744], [1.631, 14.342, 14.16], [7.799, 0.353, 12.634], [4.026, 2.765, 14.28], [0.046, 3.492, 0.028], [13.681, 2.213, 12.475], [14.017, 8.719, 10.993], [8.504, 5.145, 10.245], [1.475, 5.553, 9.687], [7.459, 4.821, 14.274], [9.123, 11.675, 11.374], [3.14, 5.763, 2.318], [9.174, 7.654, 11.914], [10.429, 1.698, 4.928], [6.55, 4.559, 7.057], [8.456, 7.678, 7.59], [6.206, 11.404, 13.825], [10.361, 4.464, 6.63], [0.02, 8.942, 7.953]], "Sb": [[5.512, 10.127, 11.656], [10.841, 10.579, 0.56], [9.16, 0.548, 1.555], [4.701, 0.725, 3.028], [11.453, 8.499, 5.114], [3.457, 12.654, 3.217], [11.591, 0.211, 3.095], [3.915, 6.504, 9.367], [13.556, 13.662, 7.777], [2.732, 8.964, 4.886], [5.061, 14.3, 7.149], [5.327, 12.127, 5.365], [13.708, 12.359, 10.31], [13.944, 7.981, 1.367], [0.673, 0.155, 11.736], [3.952, 1.886, 5.547], [9.537, 3.388, 0.686], [1.677, 10.793, 13.66], [7.634, 11.987, 9.113], [9.198, 7.544, 3.613], [2.683, 1.133, 10.068], [1.741, 9.922, 1.888], [3.53, 8.652, 13.168], [7.509, 9.767, 4.309], [4.188, 12.688, 10.966], [4.021, 13.116, 13.789], [2.77, 6.318, 6.099], [1.014, 3.087, 8.756], [11.14, 12.27, 4.636], [4.639, 5.931, 12.105], [4.428, 9.978, 7.024], [2.008, 13.999, 7.753], [11.717, 0.647, 13.539], [8.128, 0.846, 6.212], [7.41, 14.202, 3.681], [9.622, 2.3, 12.513], [8.979, 11.748, 2.86], [9.735, 13.315, 7.624], [11.23, 13.425, 11.289], [10.034, 0.862, 9.585]], "Se": [[2.035, 4.728, 4.176], [10.522, 5.767, 11.312], [6.039, 10.778, 1.619], [14.178, 13.162, 0.394], [8.592, 3.723, 8.221], [13.261, 3.162, 10.191], [10.316, 9.74, 12.175], [12.512, 10.706, 2.859], [6.745, 6.772, 6.26], [8.328, 12.604, 13.535]], "Te": [[13.491, 6.743, 4.054], [4.623, 3.865, 8.624], [1.35, 6.047, 0.321], [5.293, 4.348, 1.356], [0.356, 10.523, 5.981], [7.376, 7.559, 9.967], [10.984, 6.816, 7.499], [1.862, 9.563, 9.844], [4.888, 7.535, 3.178], [14.286, 6.255, 11.529], [12.383, 2.824, 6.451], [12.333, 9.669, 9.213], [5.81, 0.804, 14.331], [6.288, 3.287, 4.829], [9.67, 4.209, 4.059], [2.849, 3.78, 12.245], [2.058, 1.904, 1.255], [13.515, 9.918, 13.26], [1.034, 13.702, 4.231], [11.51, 6.09, 0.378], [6.763, 3.889, 11.805], [0.219, 6.374, 7.394], [7.736, 7.493, 14.16], [8.91, 10.099, 6.792], [13.31, 2.93, 2.297], [6.486, 14.375, 10.385]]}}, "structure_relaxed_by_dft": {"cubic_cell_side_angstrom": 14.655, "positions_angstrom": {"Ga": [[12.093, 4.998, 2.812], [4.262, 9.251, 1.165], [10.208, 8.143, 1.202], [0.191, 12.179, 2.469], [12.563, 1.391, 8.84], [2.28, 11.414, 7.861], [1.652, 14.488, 14.286], [7.881, 0.251, 12.819], [4.057, 2.823, 14.432], [0.039, 3.546, 0.084], [13.825, 2.243, 12.678], [14.206, 8.809, 11.113], [8.597, 5.256, 10.35], [1.47, 5.636, 9.771], [7.574, 4.847, 14.433], [9.311, 11.72, 11.52], [3.194, 5.83, 2.372], [9.355, 7.73, 12.036], [10.43, 1.7, 5.033], [6.643, 4.654, 7.184], [8.613, 7.797, 7.649], [6.218, 11.46, 13.952], [10.474, 4.537, 6.729], [0.016, 9.074, 7.992]], "Sb": [[5.5, 10.189, 11.776], [11.079, 10.658, 0.731], [9.056, 0.573, 1.585], [4.805, 0.846, 3.069], [11.572, 8.616, 5.162], [3.575, 12.9, 3.211], [11.525, 0.274, 3.074], [3.945, 6.592, 9.493], [13.655, 13.81, 7.847], [2.777, 9.172, 4.882], [4.686, 14.53, 7.225], [5.329, 12.385, 5.495], [13.84, 12.46, 10.401], [14.049, 7.999, 1.349], [0.652, 0.194, 11.878], [3.913, 2.061, 5.515], [9.603, 3.337, 0.737], [1.672, 10.924, 13.798], [7.827, 12.014, 9.239], [9.322, 7.631, 3.662], [2.717, 1.25, 10.318], [1.716, 10.023, 1.877], [3.489, 8.711, 13.281], [7.688, 9.916, 4.276], [4.27, 12.757, 11.051], [4.081, 13.264, 13.895], [2.852, 6.508, 6.142], [1.04, 3.125, 8.881], [11.126, 12.46, 4.526], [4.729, 5.992, 12.229], [4.483, 10.132, 7.05], [1.944, 14.073, 8.12], [11.844, 0.63, 13.717], [8.158, 0.862, 6.303], [7.412, 14.306, 3.789], [9.687, 2.259, 12.716], [9.047, 11.864, 2.618], [9.851, 13.466, 7.707], [11.352, 13.554, 11.436], [10.134, 0.808, 9.709]], "Se": [[2.092, 4.856, 4.268], [10.637, 5.796, 11.411], [6.069, 10.805, 1.568], [14.39, 13.248, 0.362], [8.701, 3.815, 8.333], [13.446, 3.158, 10.311], [10.5, 9.804, 12.363], [12.705, 10.897, 2.975], [6.834, 6.875, 6.39], [8.373, 12.628, 13.651]], "Te": [[13.638, 6.844, 4.04], [4.672, 3.978, 8.714], [1.401, 6.092, 0.398], [5.339, 4.416, 1.354], [0.365, 10.701, 6.033], [7.544, 7.718, 10.074], [11.149, 6.884, 7.563], [1.866, 9.629, 9.919], [4.879, 7.665, 3.202], [14.476, 6.343, 11.646], [12.422, 2.798, 6.566], [12.505, 9.813, 9.301], [5.802, 0.805, 14.4], [6.391, 3.298, 4.986], [9.804, 4.223, 4.148], [2.873, 3.873, 12.411], [2.078, 1.914, 1.211], [13.7, 10.066, 13.319], [1.144, 13.91, 4.19], [11.773, 6.087, 0.417], [6.871, 3.952, 11.929], [0.265, 6.498, 7.412], [7.958, 7.531, 14.321], [9.132, 10.194, 6.748], [13.536, 2.928, 2.39], [6.645, 14.366, 10.486]]}}, "run_times": ["melt and quench on a learned NEP in LAMMPS, and an anneal on PET-MAD-S 1.6, 6 runs (100 atoms): 710 to 932 s each on 4 vCPUs (AMD EPYC, Intel Xeon).", "r²SCAN+rVV10 relaxation in VASP, 6 runs (100 atoms): 449 to 1,114 s each on 16 vCPUs (AMD EPYC, Intel Xeon).", "r²SCAN response to a field in VASP, 3 runs (100 atoms): 1,401 to 3,327 s each on 16 vCPUs (AMD EPYC, Intel Xeon).", "r²SCAN+rVV10 force constants in VASP, 3 runs (100 atoms): 437 to 841 s each on 16 vCPUs (AMD EPYC, Intel Xeon).", "r²SCAN+rVV10 elastic constants in VASP, 6 runs (100 atoms): 735 to 1,128 s each on 16 vCPUs (AMD EPYC, Intel Xeon).", "HSE06 levels in VASP, 4 runs (100 atoms): 144 to 296 s each on 16 vCPUs (AMD EPYC, Intel Xeon).", "r²SCAN optical spectrum in VASP, 4 runs (100 atoms): 502 to 745 s each on 16 vCPUs (AMD EPYC).", "r²SCAN response to a field in VASP, with no result: 6,559 s on 16 vCPUs (AMD EPYC)."]}